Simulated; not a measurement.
{"formula": "SiC", "space_group": "F-43m", "property": "point defect", "of": {"defect": "interstitial Pt"}, "method": {"name": "DD-RSH-CAM supercell at one k-point, with the atoms relaxed from where r²SCAN left them after a search in PBEsol, and corrected for its size, with r²SCAN's changes of energy in a larger supercell of 144 atoms", "program": "VASP 6.6.1, with our DFT code for the band gap and the permittivities, and pydefect 0.10.1 for the correction", "known_error": "Only four levels of V to Ni in semiconductors were checked, which were 0.5 eV from measured ones on average and up to 1.2; those tests had no larger supercell, no relaxation in the hybrid and no 4d or 5d guest. This method failed a later check on impurities of many sorts, though it would have passed without the cases in Ge. It missed 6 of 24 measured levels, and we allowed at most a fifth. With each missed one put at a band edge, it was off by 19% of the gap on average, and a guess of mid-gap by 28%. That leaves out 82 more, which it hadn't settled or hadn't been run for. Of the 17 in hosts other than Ge it missed 3, and was off by 14%, against that guess's 25%."}, "notes": ["VASP then relaxed the perfect cell and five of the defect's structures in DD-RSH-CAM, on the same lattice. The perfect cell's atoms hardly moved. The valence-band top is the perfect cell's highest level, moved by r²SCAN's step from its k-point to the true top, and the gap of 2.5 eV is DD-RSH-CAM's by our DFT code. DD-RSH-CAM's share of exact exchange falls from 100% at short range to 15% at long range, which is the inverse of the crystal's electronic permittivity, and is half way between at 0.3 Å.", "Each charge's spin was chosen at a k-point that splits degenerate levels, and in PBEsol unless another came close there, so a higher one may be the true one. Only its likeliest places were calculated, so a lower one may have been missed. Only the nearest neighbours are listed, so longer bonds may be left out.", "Spin–orbit coupling is left out, though it is strong in the 5d shell of Pt, so any level or spin that involves that shell is less sure.", "The remaining notes are on the crystal's structure and ground state.", "The gap in r²SCAN is typically 20 to 30% too narrow, by our tests."], "caution": "Some of these results are doubtful; see the notes after them.", "values": {"host_band_gap_eV": 2.46, "stable_charges": [2, 1, 0], "further_charges_may_be_stable": true, "transition_levels": [{"charges": "+2/+1", "above_valence_band_eV": 0.99, "below_conduction_band_eV": 1.46}, {"charges": "+1/0", "above_valence_band_eV": 1.36, "below_conduction_band_eV": 1.09}], "capture_of_a_carrier": {"charge_before": 0, "captures": "hole", "zero_phonon_line_eV": 1.36, "relaxation_energy_eV": 0.32, "mean_phonon_energy_meV": 71, "huang_rhys_factor": 4.5, "classical_barrier_to_nonradiative_capture_eV": 0.85, "emission_peak_if_radiative_eV": 1.04, "emission_width_at_300_K_eV": 0.38}}, "structure": {"cell": {"a": 4.356}, "sites": [["Si", "4a", 0, 0, 0], ["C", "4c", 0.25, 0.25, 0.25]], "relaxed_in": "r²SCAN", "starting_structure": "a measured one from the Crystallography Open Database"}, "ground_state": {"method": "r²SCAN", "program": "our DFT code", "energy_above_hull_meV_per_atom": 0, "magnetic_order": "none"}, "notes_on_the_results": {"notes": ["Charges from +4 to 0 were calculated, in a supercell of 72 atoms whose images lie 9.7 Å apart. There, at one mean-value k-point, away from Γ, VASP relaxed 17 defect structures with PBEsol, and then, with r²SCAN, the best at each charge that the defect held. A relaxation stops, often at its first step in the second functional, once it is predicted to gain under 4 meV more in the first or 8 meV in the second, and that gain is counted. One that runs out of steps may have up to 50 meV left. The size correction (after Kumagai and Oba) uses a static permittivity of 9.8.", "With r²SCAN, VASP also relaxed the states that are stable or nearly so in a larger supercell, of 144 atoms whose images lie 12.7 Å apart, and corrected them likewise. That changed their energies by −0.11 eV at +2, −0.13 eV at +1 and −0.07 eV at 0. DD-RSH-CAM wasn't run in that cell, and its energies at those charges are given the same changes.", "As the Fermi level rises through the gap, the defect's charge goes from +2 to +1, then 0. (+2/+1) lies 0.99 eV above the valence-band top and 1.46 eV below the conduction-band bottom. (+1/0) lies 1.36 eV above the valence-band top and 1.09 eV below the conduction-band bottom. No negative state was found to be stable in the gap.", "Counting from the valence-band top, the study from r²SCAN's energies, in HSE06's gap of 2.2 eV, has (+2/+1) at 0.92 eV; (+1/0) at 1.35 eV. That puts (+2/+1) 1.31 eV and (+1/0) 0.88 eV below HSE06's conduction-band bottom.", "At a charge of +2, it has 3 C at 1.86 to 2.16 Å and 2 Si at 2.19 Å. At a charge of +1, with one unpaired electron and 66% of the atoms' spin on one C and one Pt, it has 4 C at 1.97 to 2.30 Å and 3 Si at 2.14 to 2.34 Å. At a charge of 0, it has 4 C at 2.00 to 2.31 Å and 5 Si at 2.12 to 2.40 Å.", "The defect's own relaxation in DD-RSH-CAM gained 0.01 eV at +4, 0.03 eV at +3, 0.02 eV at +2, 0.02 eV at +1 and 0.01 eV at 0.", "At a charge of 0 the defect can capture a hole from the valence-band top, which frees 1.36 eV. The atoms then move, by 1.5 amu^½ Å in mass-weighted distance, and give 0.32 eV to phonons, so the emission peaks at 1.04 eV. Of that relaxation, 0.10 eV is the correction for the cell's size, mostly for the ions' polarisation beyond it. The motion and its forces are only those within the cell. By the forces that set off that motion, the phonons' mean energy is 71 meV, and so the Huang–Rhys factor is 4.5. That makes the band 0.36 eV wide at half its height in the cold, and 0.38 eV at 300 K. The two states' parabolas cross 0.85 eV up, which is the classical barrier to capture without light. Any error in DD-RSH-CAM's gap passes into these energies. Stiff modes rule the phonons' mean energy, so the Huang–Rhys factor is a lower bound. This isn't the light of a transition within Pt's own d or f shells, which wasn't calculated. This hybrid's light wasn't checked against measurement.", "Where Pt has a partly filled d or f shell, its levels are less sure, since its starting structures and spins come from semilocal functionals, and a hybrid too can misplace such a shell. No run was made at a negative charge, since the search stops where PBEsol shows no level of the defect's own for more electrons, so such a state isn't ruled out.", "The functionals r²SCAN, HSE06 and DD-RSH-CAM agree that this defect can turn positive (a donor level), and that it is stable at a charge of +2, +1 and 0. A level counts here however deep it is, and needn't dope the crystal. Further charges may be stable in each. Of the levels that can be compared, (+1/0) differs most: r²SCAN, HSE06 and DD-RSH-CAM put it 61%, 54% and 55% of the way up their gaps, and differ by 7% of the gap. These results aren't independent: each hybrid starts from r²SCAN's structures and spins and tries no other charge, and r²SCAN takes HSE06's band edges.", "Across a series of dopants between the atoms in this crystal, r²SCAN, HSE06 and DD-RSH-CAM agree on the trend of the levels that all three give as values. Among 9 dopants, 35 pairs of those levels have the same charges and lie at least 5% of the gap apart in some functional, and all three put 35 of these pairs in the same order. That leaves out any level that one of them doesn't settle, on which they may agree less. On whether a dopant can turn positive, negative, both or neither anywhere in the gap, they agree for 9 of the 9 whose stable charges all three give."]}, "run_times": {"this_property": ["Our DFT code, r²SCAN DFPT permittivity and Born charges with their ground state (2 atoms, 432 k-points, further k-points of its own for the field's response): 5 s on 4 vCPUs (Intel Xeon Platinum 8488C).", "Our DFT code, RPA@r²SCAN dielectric matrix at one q-point with its ground state (2 atoms, 16 k-points, 186 empty bands, 150 eV screening cutoff): 2 s on 4 vCPUs (Intel Xeon).", "Our DFT code, DD-RSH-CAM single point (2 atoms, 432 k-points): 3 s on 16 vCPUs (AMD EPYC).", "Our DFT code, DD-RSH-CAM's screened stand-in single point with band energies (2 atoms, 432 k-points, bands at 1 k-point): 5 s on 16 vCPUs (AMD EPYC).", "Our DFT code, r²SCAN single point (2 atoms, 432 k-points): 3 s on 4 vCPUs (AMD EPYC).", "Our DFT code, HSE06 single point with band energies (2 atoms, 432 k-points, bands at 1 k-point): 4 s on 16 vCPUs (AMD EPYC).", "Our DFT code, r²SCAN single point with band energies (2 atoms, 10×10×10 k-mesh, bands at 4 k-points): 3 s on 4 vCPUs (AMD EPYC).", "Our DFT code, r²SCAN DFPT Γ-point phonons, permittivity and Born charges with their ground state (2 atoms, 432 k-points, further k-points of its own for the field's response): 5 s on 4 vCPUs (AMD EPYC).", "pydefect, finite-size charge corrections, 26 runs: 2 to 3 s each on 4 vCPUs (AMD EPYC), summing to 67 s.", "Its runs, timed or not, include those on the perfect crystal, and the semilocal search for the defect's structures."]}}